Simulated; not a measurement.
{"formula": "NaCrGe2Cl8", "space_group": "P-1", "property": "effective masses", "method": {"name": "r²SCAN+U+rVV10 without spin–orbit coupling or phonons, as the bare bands' conductivity masses, averaged over each edge's carriers at 300 K", "program": "The DFT code and BoltzTraP2 26.3.1"}, "notes": ["A carrier's mass is the harmonic mean over directions.", "The distance to the next band is the least at one k-point, among the states within 0.1 eV of the edge.", "A density-of-states mass is that of one band with both spins which would hold as many carriers.", "The moments are held in their order, which a real crystal may have lost at 300 K. Another order, even of nearly the same energy, can halve or double a heavy mass.", "These masses can depend strongly on the U, and with the same U two codes differed by a quarter in one of our tests. Real carriers in such a crystal may hop as small polarons, which are left out.", "Coordinates of k are in the reciprocal axes of the conventional cell.", "The remaining notes are on the crystal's structure and ground state.", "In our tests on five chlorides and bromides, the gap in r²SCAN with a U was up to 1.5 eV too narrow.", "r²SCAN+U+rVV10 can choose the wrong magnetic order, or give one to a crystal that really has none."], "caution": "Some of these results are doubtful; see the notes after them.", "values": {"electron_mass_mₑ": 5.4, "electron_masses_by_direction_mₑ": {"at 13° from [1−10]": 2.4, "at 21° from the normal to the ab plane": 11, "at 19° from [11−1]": 20}, "electron_mass_within_layers_mₑ": 5.3, "electron_density_of_states_mass_mₑ": 5.2, "effective_density_of_conduction_states_at_300_K_per_cm3": 3e+20, "conduction_bottom_at": "near k = (−0.1, 0.3, 0.04)", "distance_to_the_next_conduction_band_of_its_spin_eV": 0.21, "distance_to_the_conduction_bottom_of_the_other_spin_eV": 1.12, "hole_mass_mₑ": 2.9, "hole_masses_by_direction_mₑ": {"at 22° from [1−11]": 1.9, "at 21° from [10−1]": 2.7, "at 11° from [111]": 7.1}, "hole_mass_within_layers_mₑ": 3.2, "hole_density_of_states_mass_mₑ": 3.8, "effective_density_of_valence_states_at_300_K_per_cm3": 1.9e+20, "valence_top_at": "zone-boundary point k = (0, 0.5, 0)", "distance_to_the_next_valence_band_of_its_spin_eV": 0.09, "distance_to_the_valence_top_of_the_other_spin_eV": 0.01}, "structure": {"cell": {"a": 5.836, "b": 6.762, "c": 7.53, "alpha": 94.75, "beta": 98.43, "gamma": 94.09}, "sites": [["Na", "1a", 0, 0, 0], ["Cr", "1b", 0, 0, 0.5], ["Ge", "2i", 0.4788, 0.5961, 0.2653], ["Cl", "2i", 0.1751, 0.7019, 0.4378], ["Cl", "2i", 0.2191, 0.1745, 0.3198], ["Cl", "2i", 0.2604, 0.643, -0.0038], ["Cl", "2i", 0.2961, 0.0848, 0.7537]], "relaxed_in": "r²SCAN+U+rVV10 (U = 1 eV on Cr)", "starting_structure": "a calculated one from the Alexandria database"}, "ground_state": {"method": "r²SCAN+U+rVV10", "program": "dft", "energy_above_hull_meV_per_atom": 52, "magnetic_order": "ferromagnetic", "kind_of_order_is_decided_in_this_method": false}, "notes_on_the_results": {"notes": ["The conduction band comes within 0.02 eV of its bottom at the zone-boundary point k = (0, 0.5, 0) too.", "The remaining notes are on the crystal's structure and ground state.", "The magnetic order is undecided, since the lowest states are too close to rank with confidence."], "on_the_method": {"known_error": "We have no test on magnets or on bands as narrow as its electrons', whose masses depend strongly on the functional and the U, and whose real carriers often hop as small polarons."}}, "run_times": {"this_property": ["r²SCAN+U+rVV10 single point with band energies, 6 runs (12 atoms, 144 k-points, spin-polarised): from 20 s (bands at 2 k-points) to 52 s (bands at 290 k-points) on 16 vCPUs (Intel Xeon), summing to 3.8 min.", "BoltzTraP2, band interpolation and Boltzmann transport (12 atoms, 7 bands, 625 irreducible k-points): 8 s on 4 vCPUs (Intel Xeon).", "Together these used 61 vCPU-minutes."]}}